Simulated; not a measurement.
{"series": "adsorption of a growth species, as the crystal changes (reaction: GaCH₃(g) → GaCH₃*; face: (000-1)-2×2 with metal adatoms; cover: none)", "what_changes": "the crystal", "about": "These values are gathered from the members' own records, and the series may have further members that aren't given here. A pair of members is compared in the methods that have both. The methods disagree on it if two put it in opposite orders, each by more than any stated margin, and it's otherwise too close to tell if one is within that margin. Signs are counted likewise. A percentage is null where the mean size is within the margin. Agreement between methods doesn't show that they're right.", "quantities": [{"quantity": "the adsorption energy, in eV", "methods_and_checks": ["Plane-wave PAW DFT on slabs in the DFT code, with no zero-point terms. A learned potential proposed the structures, r²SCAN+rVV10 converged them, and any other method is a single point on those. This sort of step hasn't been checked against measurements. Where 17 of our saddles' energies from the gas were set against experiments, mostly for small molecules on silicon and metals, r²SCAN+rVV10 was off by 0.38 eV on average (70% of their mean size), and too low in 16. On the same structures the error was 0.30 eV (55%) in rev-vdW-DF2, 0.28 eV (51%) in RPBE. RPBE has no dispersion term, so can put a state that dispersion binds, as it does a large adsorbed molecule, far too high. The methods' agreement is therefore also counted without it."], "members": [{"member": "AlN", "r²SCAN+rVV10": -2.61, "HSE06-D3(BJ)": -2.74, "rev-vdW-DF2": -2.26, "RPBE": -1.67, "ωB97M-V": -2.39}, {"member": "GaN", "note": "Its own record lists a doubt. It opens a bond of the surface's as it binds.", "r²SCAN+rVV10": -3.6, "HSE06-D3(BJ)": -3.85, "rev-vdW-DF2": -3.35, "RPBE": -2.82}, {"member": "InN", "note": "Its own record lists a doubt. It opens a bond of the surface's as it binds.", "r²SCAN+rVV10": -4.14, "HSE06-D3(BJ)": -4.33, "rev-vdW-DF2": -3.67, "RPBE": -3.14}], "agreement": {"margin": 0.03, "all methods but RPBE": {"on_each_member's_sign": {"agree": 3, "disagree": 0}, "on_each_pair's_order": {"agree": 3, "disagree": 0}}, "all methods": {"on_each_member's_sign": {"agree": 3, "disagree": 0}, "on_each_pair's_order": {"agree": 3, "disagree": 0}}, "HSE06-D3(BJ) against r²SCAN+rVV10": {"on_each_member's_sign": {"agree": 3, "disagree": 0}, "on_each_pair's_order": {"agree": 3, "disagree": 0}, "mean_difference": -0.19, "mean_absolute_difference_as_percent_of_the_mean_size": 5.5, "mean_absolute_difference_in_changes_between_members_as_percent_of_their_mean_size": 7.8}, "rev-vdW-DF2 against r²SCAN+rVV10": {"on_each_member's_sign": {"agree": 3, "disagree": 0}, "on_each_pair's_order": {"agree": 3, "disagree": 0}, "mean_difference": 0.357, "mean_absolute_difference_as_percent_of_the_mean_size": 10.3, "mean_absolute_difference_in_changes_between_members_as_percent_of_their_mean_size": 14.4}, "RPBE against r²SCAN+rVV10": {"on_each_member's_sign": {"agree": 3, "disagree": 0}, "on_each_pair's_order": {"agree": 3, "disagree": 0}, "mean_difference": 0.907, "mean_absolute_difference_as_percent_of_the_mean_size": 26.3, "mean_absolute_difference_in_changes_between_members_as_percent_of_their_mean_size": 14.4}}}]}